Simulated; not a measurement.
{"formula": "Bi4Se3", "space_group": "R-3m", "property": "dilute substitutional solute", "of": {"solute": "Sb"}, "method": {"name": "r²SCAN+rVV10 supercell, relaxed in a fixed cell and corrected for its strain", "program": "dft", "known_error": "In pure non-magnetic metals, plain r²SCAN missed 22 measured heats of solution by 0.13 eV on average and up to 0.5, 32 changes of volume by 0.6 Å³ and up to 3.8, with transition metals' the worst, and 18 bindings with a vacancy by 0.07 eV and up to 0.2, and all three heats at saturation were 0.3 to 0.7 eV too high; no compound was checked."}, "notes": ["One atom of Sb took the place of one of Bi or Se in a supercell of 49 atoms that repeats every 11.3 Å, and the atoms were relaxed in the fixed cell. Each of four unlike sites was calculated.", "An element's sites are numbered in the order in which the structure lists them.", "The values leave out spin–orbit coupling."], "caution": "Some of these results are doubtful; see the notes after them.", "values": {"replaces": "Bi", "site": ["Bi", "6c", 0, 0, 0.1456], "heat_of_solution_from_its_element_eV": -0.01, "chemical_potential_of_the_replaced_atom_for_that_heat_from_its_element_eV": 0.0, "heat_of_solution_at_saturation_eV": 0.02, "change_of_volume_Å3_per_solute_atom": -3.0}, "structure": {"cell": {"a": 4.269, "c": 40.779}, "sites": [["Bi", "6c", 0, 0, 0.1456], ["Bi", "6c", 0, 0, 0.2879], ["Se", "3a", 0, 0, 0], ["Se", "6c", 0, 0, 0.4156]], "relaxed_in": "r²SCAN+rVV10", "starting_structure": "a measured one from the Crystallography Open Database"}, "ground_state": {"method": "r²SCAN+rVV10", "program": "dft", "energy_above_hull_meV_per_atom": 5, "magnetic_order": "none"}, "notes_on_the_results": {"notes": ["Its heat of solution on Bi1 is −0.01 eV, counted from rhombohedral Sb (space group R-3m). That is for the growth of the host that favours the solute most, with a chemical potential, counted from the element at 0 K, of 0.00 eV for Bi, in equilibrium with elemental Bi. The heat would be 0.06 eV on Se2, 0.39 eV on Se1 and 0.44 eV on Bi2, in the growth that favours each. At saturation the heat on Bi1 is 0.02 eV, with chemical potentials, counted from the elements at 0 K, of −0.03 eV for Sb and 0.00 eV for Bi, in equilibrium with elemental Bi and solid BiSb from the Materials Project. With little or no cost even then, it may dissolve far beyond the dilute limit, or form a compound that isn't listed.", "With the Sb on Bi1, relaxing moves the nearest atoms: 3 Bi by 0.03 Å inwards; 3 Se by under 0.01 Å. The Sb ends 0.08 Å off the site, and as nearest neighbours has 3 Bi at 2.93 Å and 3 Se at 3.63 Å. By the cell's stress and the host's bulk modulus, each atom of Sb would shrink the crystal by 3.0 Å³, or 10% of a mean atom's volume. This state has no moments, and no run started with one on the solute.", "On Se2 the Sb would change the volume by +2.6 Å³, and has 6 Bi at 3.00 to 3.41 Å. On Se1 it would change the volume by +2.0 Å³, and has 6 Bi at 3.09 Å. On Bi2 it would change the volume by −3.8 Å³, and has 6 Se at 2.77 to 3.12 Å.", "No site between the atoms was calculated. Each cell was relaxed again after the Sb had been pushed 0.3 Å off its place, so that no symmetry could hold it. That gained no more than 0.02 eV. A lower form may still have been missed. Zero-point motion and the entropy of vibrations are left out.", "Only the neutral solute was calculated. The host's bands only touch or overlap slightly, so the real crystal may have a gap, and a charged solute may then cost less.", "The remaining notes are on the crystal's structure and ground state.", "The ground state's bands, in r²SCAN+rVV10, touch or overlap only slightly, and that functional can close a real gap."]}, "run_times": {"this_property": ["Choice of a supercell: 3 s on 16 vCPUs (AMD EPYC).", "r²SCAN+rVV10 single point (7 atoms, 700 k-points): 36 s on 16 vCPUs (AMD EPYC).", "r²SCAN+rVV10 single point, 6 runs: from 33 s (7 atoms, 700 k-points) to 5.4 min (49 atoms, 100 k-points) on 16 vCPUs, summing to 17 min.", "r²SCAN+rVV10 relaxation in a fixed cell, 12 runs (49 atoms, 18 k-points): from 58 s (6 steps) to 2.2 min (7 steps) on 16 vCPUs (AMD EPYC), summing to 19 min.", "Together these used 9.8 vCPU-hours.", "Its runs, timed or not, include those on the perfect crystal, but not any shared ones behind its elements' energies and its competing phases."]}}